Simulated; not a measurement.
{"material": "amorphous SiO₂/largely crystalline HfO₂ with an oxide layer of 50% Sr and 50% Ti", "family": "dipole layers between amorphous silica and largely crystalline hafnia", "design": {"dopant": "Sr", "codopant": "Ti", "share": 50}, "added_cations_1e14_per_cm2": {"Sr": 3.63, "Ti": 3.63}, "method": "Learned potentials made this structure. NEP89 quenched the two films, and PET-MAD relaxed them, and then, with every mass set to 25 u, melted the middle of the stack at 5000 K, held it at 3200 K for 4.5 ps, cooled it to 1400 K in 9 ps and then to 100 K, and relaxed it. r²SCAN at 500 eV (PAW, Γ point, dipole correction) then relaxed it for up to 12 steps, towards 0.12 eV/Å. Atoms tagged 0 stayed where the potentials put them, and those tagged 2 moved as one body. The undoped stacks' and crystalline oxides' values were calculated beforehand in the DFT code, with the same PAW files. A threshold shift is the vacuum step of a blank, which is the same stack with a layer of HfO₂, less this stack's.", "check_against_measurements": "This method missed its check: for six elements, differences between mean shifts were 0.32 V off, where 0.25 was allowed and predicting no change gives 0.44. That supports a large change's direction, and not its size. The other quantities are unchecked. Measured with Sr alone, in other stacks: the most negative of five caps of unknown dose (Kirsch et al., Applied Physics Letters, 2008), whose shifts were 0.25 to 0.6 V in size (Sivasubramani et al., VLSI Symposium 2007). Measured with Ti alone, in other stacks: about +0.25 V for 1 nm of its oxide (Maeng et al., Applied Physics Letters 96, 082905, 2010).", "limits": "There is no silicon channel, gate metal or fixed charge, and the layer was put at the interface by hand. The potentials have no explicit long-range electrostatics. PET-MAD's energies favour large dipoles more than r²SCAN's do, so it probably exaggerates differences between layers. The slab's free faces can set its gap. The melt's height is fixed by an assumed volume for each oxide, which the added thickness mostly repeats.", "note": "This is one small glass. Its step scatters from glass to glass by 0.6 to 1.2 V, depending on the layer, so only the mean of many is a prediction. A state's shares are as the DFT code divides it among the atoms, and another division would give other shares.", "zero_of_the_shifts": "The blank only adds HfO₂ to HfO₂, which should shift nothing, yet its vacuum step lies 0.26 ± 0.05 V from that of the stack with no layer, for an unknown cause. So the zero of these shifts is unsure by about that much, and those from the blank were mostly more negative than the measured ones.", "threshold_shift_of_all_cells_V": {"mean": -0.597, "standard_error": 0.075, "cells": 128, "mean_from_the_stack_with_no_layer": -0.332}, "r2SCAN": {"vacuum_step_hafnia_less_silica_eV": -1.106, "slab_gap_eV": 3.399, "highest_filled_state_shares": {"O": 0.95, "Si": 0.0, "Hf": 0.04, "Sr": 0.0, "Ti": 0.01}, "lowest_empty_state_shares": {"O": 0.23, "Si": 0.0, "Hf": 0.05, "Sr": 0.0, "Ti": 0.72}, "threshold_shift_V": -0.264, "largest_force_left_eV_per_angstrom": 0.145, "dopants": {"Sr": {"effective_coordination_number": 5.23, "oxygen_bond_angstrom": 2.502, "share_of_its_oxygens_on_Si": 0.53, "share_of_its_oxygens_on_Hf": 0.58}, "Ti": {"effective_coordination_number": 4.67, "oxygen_bond_angstrom": 1.886, "share_of_its_oxygens_on_Si": 0.22, "share_of_its_oxygens_on_Hf": 0.72}}, "Si_O_Si_bridges": 42, "oxygens_on_one_Si": 11, "O_O_bonds": 0}, "structure_from_the_learned_potentials": {"cell_angstrom": [10.5, 10.5, 29.0], "elements": "O O Si O O O O Si Si O O Si O O O Si O O Si Si Si O O Si O O O Si O O Si Si O O O O O Si Si O O O Si Si O O Si O O Si O O O O O O O O O Si O Si Si O O O O Si Si O O Si Hf O O O Hf Hf O O O Hf O Hf O Hf Hf O O Hf Hf O O O O Hf O O O O Hf Hf O Hf Hf O O O O O O O O O Hf Hf Hf Hf O O O O O Hf O O Hf O O O O Hf O O O Hf Hf O O O Hf O O O O O Sr Ti Sr O O Ti Ti O O O O O O Ti Sr O Sr O", "tags": "10001011101011000110110111110011001110110101000100010101111001010000100011221212111121222222212221121212211211221112122212211111111212221122122111111111111111111111", "positions_angstrom": [[9.688, 2.264, 10.927], [0.514, 7.755, 8.047], [7.578, 5.099, 6.086], [5.448, 2.96, 7.44], [1.286, 1.494, 9.465], [6.96, 9.418, 5.868], [9.214, 7.953, 11.76], [0.039, 4.792, 13.885], [2.594, 0.57, 9.428], [1.35, 4.02, 5.501], [8.487, 10.434, 12.733], [0.034, 3.964, 6.486], [1.618, 1.664, 16.493], [10.5, 10.116, 10.87], [3.249, 5.728, 5.732], [6.077, 6.374, 8.339], [7.47, 6.648, 5.512], [9.996, 6.17, 9.913], [10.287, 1.191, 10.007], [3.808, 7.034, 6.496], [4.134, 4.262, 11.425], [6.316, 1.328, 10.817], [5.039, 7.69, 5.667], [5.805, 9.307, 14.591], [10.185, 5.522, 15.294], [3.985, 7.729, 11.04], [3.698, 3.255, 12.577], [6.623, 5.886, 11.393], [6.71, 7.757, 7.772], [0.316, 5.029, 7.677], [6.648, 0.096, 9.858], [1.402, 9.557, 11.689], [4.504, 6.445, 7.87], [2.979, 3.756, 7.573], [9.508, 3.571, 13.76], [2.645, 10.476, 11.011], [6.383, 7.318, 12.097], [4.164, 3.02, 8.397], [9.536, 6.382, 11.451], [8.043, 9.775, 10.189], [4.05, 3.232, 5.249], [2.053, 6.318, 9.393], [5.555, 2.891, 5.833], [8.901, 9.54, 11.53], [9.461, 0.794, 8.68], [3.743, 1.508, 8.805], [9.966, 0.881, 7.15], [5.646, 0.388, 14.993], [0.534, 10.145, 6.838], [2.902, 4.169, 5.981], [2.411, 9.718, 8.577], [6.229, 6.197, 9.88], [6.595, 4.036, 5.321], [5.692, 4.671, 11.851], [0.008, 2.388, 6.873], [5.578, 9.414, 10.33], [1.146, 9.885, 13.211], [3.054, 5.481, 11.545], [1.552, 7.972, 11.363], [0.559, 6.25, 8.688], [9.084, 4.483, 5.92], [5.32, 8.437, 11.583], [1.488, 8.949, 7.491], [4.278, 3.774, 9.852], [8.576, 0.774, 6.34], [6.12, 1.372, 5.658], [6.996, 5.216, 7.621], [7.029, 0.372, 6.594], [2.647, 6.856, 10.814], [2.605, 8.134, 6.605], [6.599, 0.377, 8.219], [6.583, 7.89, 6.148], [4.105, 1.131, 16.209], [5.339, 8.939, 19.561], [6.486, 5.477, 23.743], [1.568, 0.229, 21.937], [4.424, 3.664, 19.671], [2.678, 8.976, 22.219], [8.282, 3.882, 18.05], [9.344, 3.728, 21.739], [2.469, 7.29, 18.306], [1.974, 5.269, 18.173], [10.455, 8.759, 19.159], [9.506, 3.975, 19.592], [4.044, 1.979, 23.707], [1.711, 9.177, 18.35], [0.092, 0.226, 23.324], [4.098, 0.23, 21.743], [9.293, 1.979, 23.698], [2.681, 1.979, 22.228], [7.928, 5.477, 22.215], [9.291, 5.482, 23.695], [6.488, 8.972, 23.744], [2.959, 1.928, 20.061], [1.235, 1.977, 23.751], [5.343, 0.224, 23.328], [4.095, 3.726, 21.744], [2.871, 9.093, 20.099], [0.586, 3.409, 18.409], [6.814, 3.725, 21.936], [4.223, 7.303, 19.581], [5.342, 7.224, 23.322], [4.125, 2.864, 15.366], [5.342, 3.725, 23.329], [7.93, 1.976, 22.221], [0.102, 5.752, 19.123], [7.457, 2.037, 16.194], [1.565, 3.727, 21.938], [8.15, 5.466, 20.103], [5.287, 9.297, 12.992], [9.342, 7.226, 21.732], [6.814, 0.226, 21.934], [2.89, 5.326, 19.976], [3.09, 0.197, 14.811], [6.969, 2.105, 18.288], [0.09, 3.727, 23.327], [1.125, 0.05, 15.154], [2.678, 5.479, 22.221], [1.234, 5.48, 23.745], [9.346, 0.231, 21.736], [8.116, 7.006, 17.956], [4.093, 7.224, 21.737], [6.487, 1.973, 23.748], [4.484, 0.214, 19.587], [8.475, 1.995, 19.919], [0.647, 0.663, 18.985], [9.308, 0.038, 19.57], [5.442, 5.528, 19.891], [5.004, 6.733, 17.796], [5.64, 1.949, 19.96], [8.239, 0.255, 17.862], [0.09, 7.226, 23.319], [8.166, 8.972, 20.156], [1.561, 7.227, 21.927], [4.045, 8.975, 23.694], [7.928, 8.976, 22.213], [6.68, 5.543, 18.209], [5.494, 0.796, 17.734], [6.812, 7.226, 21.926], [1.236, 8.974, 23.744], [9.196, 7.243, 19.57], [9.294, 8.978, 23.689], [4.043, 5.48, 23.699], [3.026, 5.388, 16.326], [4.421, 5.606, 14.251], [5.746, 3.702, 18.083], [8.484, 7.064, 15.574], [7.949, 0.339, 15.973], [4.336, 1.047, 12.668], [1.091, 9.136, 16.442], [0.03, 5.815, 12.581], [1.844, 1.968, 18.344], [3.268, 4.298, 14.64], [6.481, 5.726, 16.11], [3.08, 3.478, 18.129], [1.543, 4.185, 14.104], [3.092, 0.254, 17.987], [9.623, 0.618, 15.415], [8.163, 5.494, 11.623], [4.795, 6.414, 15.893], [7.984, 2.36, 12.399], [4.943, 8.18, 15.349], [9.753, 3.108, 16.107], [7.369, 9.158, 15.066]]}, "structure_after_r2SCAN": {"cell_angstrom": [10.5, 10.5, 29.0], "elements": "O O Si O O O O Si Si O O Si O O O Si O O Si Si Si O O Si O O O Si O O Si Si O O O O O Si Si O O O Si Si O O Si O O Si O O O O O O O O O Si O Si Si O O O O Si Si O O Si Hf O O O Hf Hf O O O Hf O Hf O Hf Hf O O Hf Hf O O O O Hf O O O O Hf Hf O Hf Hf O O O O O O O O O Hf Hf Hf Hf O O O O O Hf O O Hf O O O O Hf O O O Hf Hf O O O Hf O O O O O Sr Ti Sr O O Ti Ti O O O O O O Ti Sr O Sr O", "tags": "10001011101011000110110111110011001110110101000100010101111001010000100011221212111121222222212221121212211211221112122212211111111212221122122111111111111111111111", "positions_angstrom": [[9.709, 2.251, 10.95], [0.514, 7.755, 8.047], [7.578, 5.099, 6.086], [5.448, 2.96, 7.44], [1.292, 1.511, 9.451], [6.96, 9.418, 5.868], [9.246, 7.997, 11.77], [0.127, 4.774, 14.046], [2.591, 0.576, 9.42], [1.35, 4.02, 5.501], [8.408, 10.504, 12.661], [0.034, 3.964, 6.486], [1.509, 1.353, 16.093], [10.482, 10.106, 10.771], [3.249, 5.728, 5.732], [6.077, 6.374, 8.339], [7.47, 6.648, 5.512], [10.142, 6.152, 10.046], [10.298, 1.198, 9.996], [3.808, 7.034, 6.496], [4.199, 4.263, 11.33], [6.391, 1.359, 10.789], [5.039, 7.69, 5.667], [5.629, 8.96, 14.367], [10.696, 5.222, 15.655], [4.074, 7.63, 10.636], [3.656, 3.142, 12.308], [6.688, 5.854, 11.366], [6.71, 7.757, 7.772], [0.316, 5.029, 7.677], [6.678, 0.11, 9.838], [1.386, 9.467, 11.527], [4.504, 6.445, 7.87], [2.979, 3.756, 7.573], [9.221, 3.986, 13.946], [2.626, 10.45, 10.986], [6.357, 7.295, 12.004], [4.164, 3.02, 8.397], [9.617, 6.43, 11.568], [8.035, 9.733, 10.157], [4.05, 3.232, 5.249], [2.105, 6.231, 9.227], [5.555, 2.891, 5.833], [8.896, 9.571, 11.509], [9.461, 0.794, 8.68], [3.743, 1.508, 8.805], [9.966, 0.881, 7.15], [5.555, 0.024, 14.819], [0.534, 10.145, 6.838], [2.902, 4.169, 5.981], [2.411, 9.718, 8.577], [6.335, 6.136, 9.849], [6.595, 4.036, 5.321], [5.779, 4.598, 11.788], [0.008, 2.388, 6.873], [5.563, 9.472, 10.265], [0.943, 9.622, 13.017], [3.106, 5.473, 11.444], [1.628, 7.908, 11.164], [0.559, 6.25, 8.688], [9.084, 4.483, 5.92], [5.28, 8.368, 11.391], [1.488, 8.949, 7.491], [4.38, 3.838, 9.768], [8.576, 0.774, 6.34], [6.12, 1.372, 5.658], [6.996, 5.216, 7.621], [7.029, 0.372, 6.594], [2.712, 6.791, 10.614], [2.605, 8.134, 6.605], [6.599, 0.377, 8.219], [6.583, 7.89, 6.148], [3.871, 0.838, 15.916], [5.057, 8.516, 19.161], [6.208, 5.059, 23.306], [1.289, -0.189, 21.5], [4.138, 3.313, 19.223], [2.4, 8.558, 21.782], [8.054, 3.481, 17.649], [9.066, 3.309, 21.302], [2.216, 6.869, 17.829], [1.634, 4.911, 17.546], [10.199, 8.354, 18.741], [9.269, 3.597, 19.194], [3.765, 1.561, 23.27], [1.463, 8.763, 17.962], [-0.187, -0.192, 22.887], [3.819, -0.188, 21.306], [9.014, 1.561, 23.262], [2.403, 1.561, 21.791], [7.65, 5.058, 21.778], [9.012, 5.064, 23.258], [6.209, 8.554, 23.307], [2.676, 1.536, 19.64], [0.956, 1.559, 23.314], [5.064, -0.195, 22.891], [3.816, 3.308, 21.307], [2.598, 8.648, 19.681], [0.334, 2.974, 18.053], [6.535, 3.306, 21.499], [3.932, 6.852, 19.151], [5.063, 6.806, 22.885], [4.083, 2.471, 14.858], [5.064, 3.307, 22.892], [7.651, 1.558, 21.784], [-0.164, 5.341, 18.723], [7.305, 1.676, 15.793], [1.286, 3.309, 21.501], [7.871, 5.067, 19.672], [5.026, 9.112, 12.808], [9.063, 6.808, 21.295], [6.536, -0.193, 21.497], [2.61, 4.923, 19.478], [2.985, -0.175, 14.524], [6.73, 1.716, 17.899], [-0.189, 3.309, 22.89], [1.001, -0.297, 14.915], [2.4, 5.06, 21.784], [0.955, 5.061, 23.308], [9.067, -0.188, 21.3], [7.914, 6.574, 17.514], [3.814, 6.806, 21.3], [6.208, 1.555, 23.311], [4.257, -0.209, 19.19], [8.207, 1.58, 19.5], [0.371, 0.246, 18.513], [9.042, -0.379, 19.14], [5.188, 5.11, 19.492], [4.825, 6.341, 17.412], [5.374, 1.577, 19.558], [7.976, -0.145, 17.441], [-0.189, 6.808, 22.882], [7.902, 8.558, 19.715], [1.282, 6.809, 21.49], [3.766, 8.557, 23.257], [7.65, 8.558, 21.776], [6.467, 5.128, 17.826], [5.246, 0.412, 17.385], [6.534, 6.808, 21.489], [0.957, 8.556, 23.307], [8.954, 6.837, 19.143], [9.015, 8.559, 23.252], [3.764, 5.061, 23.262], [2.99, 4.983, 15.895], [4.318, 5.3, 13.848], [5.498, 3.309, 17.651], [8.392, 6.524, 15.188], [7.789, -0.031, 15.55], [4.466, 0.977, 12.599], [0.882, 8.695, 16.062], [-0.011, 5.992, 12.88], [1.626, 1.572, 18.008], [3.214, 3.95, 14.237], [6.322, 5.33, 15.71], [2.821, 3.078, 17.65], [1.415, 3.854, 13.768], [2.84, -0.146, 17.615], [9.514, 0.289, 15.136], [8.233, 5.531, 11.676], [4.654, 6.052, 15.525], [7.953, 2.502, 12.353], [4.729, 7.843, 15.069], [9.611, 2.644, 15.873], [7.212, 8.711, 14.724]]}, "run_times": ["melt and quench of 2 cells with the learned potential PET-MAD, 64 runs (164 atoms): 2,207 to 5,026 s each on 4 vCPUs (AMD EPYC, Intel Xeon).", "r²SCAN relaxation, 128 runs (164 atoms): 118 to 1,129 s each on 16 vCPUs (AMD EPYC, Intel Xeon).", "HSE06 single point, 4 runs (164 atoms): 443 to 894 s each on 16 vCPUs (AMD EPYC, Intel Xeon)."]}